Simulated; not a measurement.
{"formula": "Ti4PdPt", "space_group": "P4/mmm", "property": "relaxed structure and formation energy", "method": {"name": "r²SCAN", "program": "dft", "known_error": "On alloys and other crystals with few anions or none in our tests, it missed measured formation enthalpies by 0.05 eV per atom and volumes by 1.5% on average. Its competing phases and elements may have used any of our builds. Put on one zero, their energies agreed within 0.13 meV per atom in nine of ten, but about one magnetic run in fifty ended in another state."}, "notes": ["A learned potential took the relaxation's first steps, and DFT finished it. No distortion of lower symmetry was looked for, except any that an order of spins or orbitals brings, so the crystal may be unstable against one.", "The values with spin–orbit coupling rest on a further run, with no atom moved. All the others leave it out.", "The hull is built from a list of measured and predicted phases of these elements, in the same method. Most of those were relaxed by a learned potential and then loosely by DFT, which in a few left the potential's cell as it was.", "In our tests the cohesive energies of 22 transition metals missed by 0.4 eV per atom on average, and a compound carries its elements' errors in proportion.", "The states at the Fermi level are averaged over about 0.1 eV.", "A label such as Ti1 counts that element's sites, in the structure's order.", "The formation energy is relative to ω-Ti (lower in r²SCAN than its usual form), fcc Pd (ferromagnetic in r²SCAN, unlike the real metal; the moments lower that metal by about 10 meV per Pd atom) and fcc Pt.", "Our list of phases has no other structure of this formula, so none was compared."], "structure": {"cell": {"a": 3.123, "c": 9.778}, "sites": [["Ti", "2g", 0, 0, 0.3372], ["Ti", "2h", 0.5, 0.5, 0.1657], ["Pd", "1a", 0, 0, 0], ["Pt", "1d", 0.5, 0.5, 0.5]], "relaxed_in": "r²SCAN", "before_relaxation": {"source": "a calculated one from the Alexandria database", "space_group": "P4/mmm", "cell": {"a": 3.141, "c": 9.786}, "sites": [["Ti", "2g", 0, 0, 0.3368], ["Ti", "2h", 0.5, 0.5, 0.1658], ["Pd", "1a", 0, 0, 0], ["Pt", "1d", 0.5, 0.5, 0.5]]}}, "values": {"formation_energy_eV_per_atom": -0.603, "energy_above_hull_meV_per_atom": 45, "cohesive_energy_eV_per_atom": 5.36, "band_gap_eV": 0.0, "states_at_fermi_level_per_eV_per_atom": 0.53, "unenhanced_sommerfeld_coefficient_mJ_per_K2_per_mol_of_atoms": 1.25, "density_g_per_cm3": 8.58, "volume_Å3_per_atom": 15.89, "magnetic_order": "none", "formation_energy_with_spin_orbit_eV_per_atom": -0.599, "band_gap_with_spin_orbit_eV": 0.0, "states_at_fermi_level_with_spin_orbit_per_eV_per_atom": 0.54, "dimensions_of_bonding": 3, "is_polar": false, "nearest_neighbours_Å": {"Ti–Pt": 2.72, "Ti–Pd": 2.74}, "neighbours": {"Ti1": "4 Pt at 2.72 Å and 9 Ti (4 at 2.77, 4 at 3.12 and 1 at 3.18 Å)", "Ti2": "4 Pd at 2.74 Å and 9 Ti (4 at 2.77, 4 at 3.12 and 1 at 3.24 Å)", "Pd": "8 Ti at 2.74 Å and 4 Pd at 3.12 Å", "Pt": "8 Ti at 2.72 Å and 4 Pt at 3.12 Å"}, "lowest_mixture_of_other_formulas": [{"formula": "Ti3Pt", "space_group": "Pm-3n", "share_of_atoms": 0.667, "formation_energy_eV_per_atom": -0.694, "structure_is_from": "the Materials Project"}, {"formula": "Ti2Pd3", "space_group": "Cmcm", "share_of_atoms": 0.208, "formation_energy_eV_per_atom": -0.616, "structure_is_from": "the Materials Project"}, {"formula": "Ti2Pd", "space_group": "I4/mmm", "share_of_atoms": 0.125, "formation_energy_eV_per_atom": -0.453, "structure_is_from": "the Materials Project"}], "energy_above_that_mixture_meV_per_atom": 45}, "notes_on_the_results": {"notes": ["No lower state came from starting with parallel spins."]}, "run_times": {"relaxation_and_ground_state": ["The learned potential PET-MAD, first guess at the structure, which DFT may not use (6 atoms): 9 s on 4 vCPUs (AMD EPYC).", "r²SCAN single point, 5 runs (6 atoms): from 7 s (324 k-points, light settings) to 12 s (968 k-points) on 4 vCPUs (AMD EPYC), summing to 47 s.", "r²SCAN relaxation (6 atoms, 392 k-points, 6 steps): 21 s on 4 vCPUs (AMD EPYC).", "r²SCAN single point with band energies (6 atoms, 486 k-points, bands at 234 k-points): 14 s on 4 vCPUs (AMD EPYC).", "r²SCAN single point with density of states (6 atoms, 243 k-points, 1,944-point k-mesh for the density of states): 10 s on 4 vCPUs (AMD EPYC).", "r²SCAN+SOC single point with density of states (6 atoms, 243 k-points, 1,944-point k-mesh for the density of states): 17 s on 16 vCPUs (AMD EPYC).", "Together these used 11 vCPU-minutes."]}}